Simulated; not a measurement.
{"formula": "Ca5MgAg4", "space_group": "P4/mmm", "property": "orbital make-up of the electronic states", "method": {"name": "r²SCAN, with Löwdin's projections of the states", "program": "our DFT code", "known_error": "In our tests on 61 crystals, our DFT code and VASP agreed within 0.05 eV on a centre and 1 point on a share nine times in ten, but another choice of orbitals often changes a share by 10 to 60% of itself, and typically moves a centre by 0.1 eV, or by 0.3 for an early metal's d and 0.7 for a metal's p."}, "notes": ["Our DFT code projects the states on free atoms' orbitals, made orthogonal by Löwdin's method, and our own script averages over energy, so counts and shares are approximate.", "A shell's centre is the mean energy of the middle 80% of its filled states, over all its element's atoms, and its marks are the means around their 10% and 90% points. Its count includes its share of the bonds, so a formally empty shell has one too.", "Energies are from the Fermi level, and states are counted down to −12 eV. A shell may have gaps between its marks, so its centre is a mean and needn't be a level. Weight in a distant band can pull a mark far out, and the centre too.", "Densities of states are of both spins, and are converged to about 5%, except beside narrow peaks and in dips. Those at the Fermi level are averaged over about 0.1 eV, so beside a steep edge they take in its tail.", "The empty d shell of Ca is projected on for the shares, and not for the counts.", "The d shell of Ca is wide enough to take in part of the neighbours' states, so its weight at the Fermi level can be too high."], "caution": "Some of these results are doubtful; see the notes after them.", "values": {"filled_shells": {"Ag 4d": {"electrons_per_atom": 9.9, "centre_eV": -5.01, "lower_mark_eV": -5.3, "upper_mark_eV": -4.7}}, "states_at_the_fermi_level_per_eV_per_atom": 0.9, "mean_states_per_eV_per_atom_in_ranges_from_the_fermi_level": {"−1.5 to 0 eV": 0.4, "−0.3 to 0 eV": 0.71, "0 to 0.3 eV": 0.73, "0 to 1.5 eV": 0.61}, "shares_at_the_fermi_level_percent": {"Ca 3d": 54, "Ag 4d": 2, "the rest": 44}, "states_at_the_fermi_level_per_eV_per_atom_of_its_element": {"Ca 3d": 0.97, "Ag 4d": 0.034}}, "structure": {"cell": {"a": 3.688, "c": 19.289}, "sites": [["Ca", "1a", 0, 0, 0], ["Ca", "2g", 0, 0, 0.1911], ["Ca", "2g", 0, 0, 0.3812], ["Mg", "1d", 0.5, 0.5, 0.5], ["Ag", "2h", 0.5, 0.5, 0.0957], ["Ag", "2h", 0.5, 0.5, 0.2877]], "relaxed_in": "r²SCAN", "starting_structure": "a calculated one from the Alexandria database"}, "ground_state": {"method": "r²SCAN", "program": "our DFT code", "energy_above_hull_meV_per_atom": 41, "magnetic_order": "none"}, "notes_on_the_results": {"notes": ["Within 1.5 eV of the Fermi level the density of states, per eV and atom and averaged over about 0.1 eV, is highest (0.90) at the Fermi level. Within 1.5 eV of the Fermi level it is lowest (0.26) at −1.35 eV.", "The rest of the states lies in shells that aren't named, such as most elements' outer s, or in no orbital, as between the atoms. At the Fermi level it is so large that the named shells are a poor description. Most metals' empty p shells aren't projected on, so their neighbours' counts and shares take in part of that weight."]}, "run_times": {"this_property": ["Our DFT code, r²SCAN single point with density of states, 2 runs (10 atoms, 300 k-points, 1,296-point k-mesh for the density of states): 20 to 22 s each on 16 vCPUs (AMD EPYC).", "Of these, the runs added for the analysis of the shells (methods run: r²SCAN) used 5.3 vCPU-minutes.", "Of these, the runs added for the analysis of the Fermi level (methods run: r²SCAN) used 5.9 vCPU-minutes.", "A calculation may also rest on runs that weren't added for it."]}}